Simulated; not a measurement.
{"formula": "Na2HPO4·H2O", "space_group": "P-1", "property": "large polarons", "method": {"name": "r²SCAN, by Fröhlich's model and Feynman's solution of it, from the band masses, the Born charges and the vibrations at Γ", "program": "dft", "known_error": "In our tests on six simple semiconductors and halides, the electrons' coupling lay within 20% of the value that follows from measurements in five (listed by Devreese, arXiv:cond-mat/0004497) and was half of it in CuCl (whose measured phonon we took from memory), and holes, edges of d or f bands and compounds of Pb, Bi or Po weren't tested."}, "notes": ["Masses are in electron masses, at the polar phonons' energy from each band edge, and α is the Fröhlich coupling. The model leaves out short-range forces, which can trap a carrier whatever its α.", "Here k is in the reciprocal vectors of the cell that is given.", "The remaining notes are on the crystal's structure and ground state.", "The gap in r²SCAN is typically 20 to 30% too narrow, by our tests."], "caution": "Some of these results are doubtful; see the notes after them.", "values": {"electron_frohlich_coupling": 3.06, "electron_polaron_binding_meV": 190, "electron_polaron_mass_m_e": 0.96, "hole_frohlich_coupling": 18.4, "hole_polaron_binding_meV": null, "hole_polaron_mass_m_e": null, "mean_longitudinal_polar_phonon_meV": 60}, "structure": {"cell": {"a": 5.547, "b": 5.689, "c": 7.894, "alpha": 103.38, "beta": 107.89, "gamma": 102.33}, "sites": [["Na", "2i", 0.0166, 0.1647, 0.2147], ["Na", "2i", 0.2329, 0.7771, 0.4301], ["H", "2i", 0.2505, 0.3623, 0.9437], ["H", "2i", 0.3007, 0.7829, 0.1156], ["H", "2i", 0.4454, 0.0719, 0.1589], ["P", "2i", 0.3695, 0.4151, 0.7057], ["O", "2i", 0.2048, 0.2682, 0.8084], ["O", "2i", 0.2715, 0.9414, 0.0992], ["O", "2i", 0.2707, 0.6413, 0.6883], ["O", "2i", 0.3038, 0.2142, 0.5203], ["O", "2i", 0.3323, 0.5058, 0.1715]], "relaxed_in": "r²SCAN", "starting_structure": "a calculated one from the Materials Project"}, "ground_state": {"method": "r²SCAN", "program": "dft", "energy_above_hull_meV_per_atom": 0, "magnetic_order": "none"}, "notes_on_the_results": {"notes": ["ε∞ is 2.27 and ε₀ is 5.67, and 1/ε∞ − 1/ε₀, as a mean over directions, is 0.264. The longitudinal polar modes that screen most lie between 27 and 146 meV. One mean stands for them only roughly.", "Electrons, at Γ: the conductivity mass is 0.51, and α uses ⟨√m⟩² = 0.51. Summed over the polar modes, α is 3.06, and with a mean phonon of 60 meV the length √(ħ/2mω) is 11.2 Å. The polaron is bound by 190 meV, and its mass is 0.96.", "Holes, at a point near k = (0.19, 0.24, −0.22): the conductivity mass is 16, and α uses ⟨√m⟩² = 18. Summed over the polar modes, α is 18.45, and with a mean phonon of 59 meV the length √(ħ/2mω) is 1.9 Å. The polaron is bound by 2310 meV, and its mass is 47000. By direction and band, the masses run from about 11 to 43 or more, so one mass stands for them only roughly. The polaron's binding and mass count as no value, since so strongly coupled a carrier may well trap itself and hop, which a large polaron's model doesn't describe."]}, "run_times": {"this_property": ["r²SCAN DFPT Γ-point phonons, permittivity and Born charges with their ground state (22 atoms, 48 k-points, further k-points of its own for the field's response): 33 s on 16 vCPUs (AMD EPYC).", "r²SCAN single point with band energies, 2 runs (22 atoms, 48 k-points): 9 s (bands at 189 k-points) and 13 s (bands at 393 k-points) on 16 vCPUs (AMD EPYC).", "r²SCAN single point with band energies (22 atoms, 48 k-points, bands at 1 k-point): 10 s on 4 vCPUs (AMD EPYC).", "Together these used 15 vCPU-minutes."]}}